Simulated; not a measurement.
{"step": "Mo(N(CH3)2)4* → Mo(N(CH3)2)3* + N(CH3)2*", "covered_by": "Zn*, 25 in the cell, or 14.3 a nm²", "face": "Mo(110)", "about": "Part of a network of reactions for the thermal atomic layer deposition of Mo on itself. The slab was cut from the crystal at rev-vdW-DF2's lattice (a = 3.149 Å), and is 6.7 Å thick, with its lowest 50% of atoms held. In rev-vdW-DF2's tests of this slab with Cl, CO and an adatom, a finer k-mesh than the energies' moved an energy of adsorption by up to 0.03 eV (1.5%), a wider cell (where the site was the same) by 0.02 eV (0.8%), and more held layers by 0.02 eV (0.9%), where the percentages are of those energies' mean size. ", "method": "Plane-wave PAW DFT in our DFT code. rev-vdW-DF2 made the structures and vibrations, from starts that learned potentials proposed, and r²SCAN+rVV10, optB88-vdW and RPBE are single points on those structures. optB88-vdW is close kin to rev-vdW-DF2, so their agreement shows little. RPBE has no dispersion, so it binds large fragments too weakly, to the slab and to each other. A star marks what is adsorbed. Energies are electronic, with no zero-point energy unless they say so. PET-MAD ran with D3 dispersion. The slab is Mo100, with its lowest 50 atoms held, in a cell of 1.75 nm² by 30 Å, with a dipole correction. Its k-mesh is 2×2 shifted for structures and 3×3 for energies, which are extrapolated from a Gaussian smearing of 0.2 eV. Each energy had a search for lower electronic states. rev-vdW-DF2's also tested for a magnet, and the other methods have spin only where it found one. In a bond or a structure the slab's atoms are marked (s) and the layer's (l), and z is from the slab's highest atom under the layer alone. Atoms count as bonded within 1.22 times the sum of their covalent radii plus 0.1 Å, and hollows of different stacking aren't told apart. Wavenumbers are with the slab held still, so by the reduced mass the stretch of a bond to one of its atoms is too low, by up to about half where that atom is much the lighter. The layer is held still too, so the stretch of a heavy atom's bond to one of its light atoms can be several times too low. The layer serves as the surface. Its atoms stay near their places in the lowest arrangement found in which all touch the slab, and none of the slab's moves by over about 1.8 Å. Each energy is taken against that layer alone. Whatever the equation names is added to the whole layer. Whether such a layer would form, or last at a process's temperature, isn't tested here. Each reactant and product is at its lowest found, in a cell of its own with the whole layer. But Mo(N(CH3)2)4* was sought by landing the free molecule, so a lower form may lie behind a barrier. A path may pass through such a form, and the values still count from the given one.", "the_layer_alone_in_rev-vdW-DF2": {"copies_by_their_bonds": {"Zn to 4 Mo": 25}, "contacts_of_bonding_length_between_copies": {"Zn–Zn": 50}}, "search": "The learned potential PET-MAD began 18 scans and 40 guesses with the bonds half made, and refined the lowest. DFT tried 1 of its lowest paths, and a lower one may exist. Moves between sites are taken to be faster than the step.", "known_errors": ["Against 15 barriers of small molecules on Ru, Rh, Ir and NiAl, derived from measurements (three are those of functionals that match molecular beams, one of them RPBE), the mean absolute error was 0.41 eV (46% of the mean size) in rev-vdW-DF2, 0.50 (55%) in r²SCAN+rVV10, 0.35 (39%) in optB88-vdW and 0.16 (18%) in RPBE. On average rev-vdW-DF2 put the 7 from the gas 0.56 eV (77%) too low, the 5 splittings on the surface 0.29 eV (31%) too low and the 3 recombinations 0.28 eV (22%) too high. In rev-vdW-DF2, 29 differences between them of over 0.2 eV (0.87 on average) were 58% off, and 86% had the right sign. So rev-vdW-DF2 missed our pass mark (0.2 eV and 25%, with differences under 50% off and 85% right in sign). RPBE met it. Trends between faces are barely tested. No measured case had a halogen, a precursor or a large ligand, or was on Mo or a silicide.", "In all 26 whole reactions that were checked against tabulated enthalpies (of metal halides, carbonyls and RuO₄), all four methods put the way from the gaseous precursor to the film too far uphill, by a mean 1.6 to 1.9 eV a molecule (47% to 57% of the mean size). Their spread doesn't show this error, and how it's shared among the steps is unknown.", "That check is of clean faces. Among spectators only two values were checked, water's binding among O on Ru and CO's barrier to burning among O on Rh (with 0.44 of a layer, against the measured 0.5), and the mean absolute error was 0.18 eV (20% of the mean size) in rev-vdW-DF2, 0.33 (37%) in r²SCAN+rVV10, 0.18 (21%) in optB88-vdW and 0.27 (30%) in RPBE. These are too few for a pass.", "A lower arrangement may exist. A fragment that is no step's reactant has seldom had such a start.", "Of 161 random states and tops on covered faces, a search twice as long from another seed found one lower by over 0.1 eV for 29 (18%), by 1.12 eV at most, and only a higher one for 25. It found one for 1 of the 2 that had none.", "In 14 random cases with no spin in the narrower cells, VASP's r²SCAN+rVV10 gave the saddles' heights over their two ends within 0.008 eV of this program's on average (1.0% of their mean size), and 0.04 eV at worst."], "outcome": "The top is a saddle that was converged on DFT's forces, with a negative curvature along its mode. DFT relaxations from its two sides gave the structures before and after it. Those could stop at 0.05 eV/Å, so either may be a shelf and no true minimum. It's the highest point of a path of several stages, not all of which DFT followed.", "top_above_the_reactants_eV": {"covered": {"rev-vdW-DF2": 0.94, "r²SCAN+rVV10": 0.32, "optB88-vdW": 0.89, "RPBE": 2.7, "range": "2.38 eV, 196% of their mean size (0.62 eV without RPBE)"}, "clean": {"rev-vdW-DF2": 0.05, "r²SCAN+rVV10": 0.05, "optB88-vdW": 0.04, "RPBE": -0.04}}, "top_above_the_free_molecule_eV": {"covered": {"rev-vdW-DF2": -0.03, "r²SCAN+rVV10": -0.79, "optB88-vdW": -0.25, "RPBE": 2.58, "range": "3.37 eV, 369% of their mean size (0.76 eV without RPBE)", "signs": "differ, but only by RPBE's"}, "clean": {"rev-vdW-DF2": -3.96, "r²SCAN+rVV10": -4.35, "optB88-vdW": -3.94, "RPBE": -0.52}}, "rise_of_the_top_from_the_clean_face_eV": {"rev-vdW-DF2": 3.92, "r²SCAN+rVV10": 3.56, "optB88-vdW": 3.69, "RPBE": 3.1, "range": "0.82 eV, 23% of their mean size (0.36 eV without RPBE)", "signs": "agree"}, "rates": {"about": "By transition-state theory, at kT/h over the highest in free energy of the top and the two sides, with no tunnelling, diffusion or count of equivalent paths. Where two fragments meet, a constant is per site, and is to be multiplied by both coverages. The adsorbate's atoms vibrate harmonically on a rigid slab, with imaginary modes and those under 50 cm⁻¹ raised to that, which understates the entropy of what is loosely bound. They leave out the layer's own vibrations and the entropy of its arrangements. The products apart have no energy here, so no rise to them is counted.", "°C": [200, 300, 400], "forward": {"rev-vdW-DF2_zero_point_change_to_the_top_eV": 0.01, "rev-vdW-DF2_prefactor_over_the_top_at_300_°C_per_s": "1.9e+09", "log10_rate_constant_per_s": {"rev-vdW-DF2": [-0.8, 0.9, 2.1], "r²SCAN+rVV10": [5.8, 6.3, 6.7], "optB88-vdW": [-0.2, 1.3, 2.5], "RPBE": [-19.5, -14.5, -11.1], "range": [25.3, 20.8, 17.8], "range_without_RPBE": [6.6, 5.4, 4.6]}}, "from_the_gas": {"about": "Of an ideal gas that is trapped at every collision, and then either leaves or takes this step, on 15 sites a nm².", "collisions_per_site_and_s_at_10_Pa": [4900.0, 4400.0, 4100.0], "log10_chance_per_collision": {"rev-vdW-DF2": [-8.9, -8.8, -8.7], "r²SCAN+rVV10": [-0.9, -2.1, -3.0], "optB88-vdW": [-6.6, -6.9, -7.1], "RPBE": [-36.7, -31.7, -28.2], "range": [35.8, 29.6, 25.2], "range_without_RPBE": [8.0, 6.7, 5.7]}}}, "in_rev-vdW-DF2": {"apart": {"Mo(N(CH3)2)4*": "no bond to the slab"}, "along_the_path": {"before": {"eV_against_the_top_on_the_structures_mesh": -0.12, "parting_Mo1–N15_Å": 2.26, "bonded": "Mo to 3 Zn; N to 1 Zn (×3)"}, "top": {"eV_against_the_top_on_the_structures_mesh": 0.0, "parting_Mo1–N15_Å": 2.95, "bonded": "Mo to 3 Zn; N to 1 Zn (×3)"}, "after": {"eV_against_the_top_on_the_structures_mesh": -1.36, "parting_Mo1–N15_Å": 5.97, "bonded": "Mo to 3 Zn; N to 2 Zn"}}, "at_the_top": {"bonds_to_the_slab_Å": {"Mo1–Zn(l)": [2.65, 3.11, 3.18], "N6–Zn(l)": [2.18], "N15–Zn(l)": [2.06], "N24–Zn(l)": [2.2]}, "own_bonds_Å": {"Mo1–N6": 2.09, "C2–N6": 1.48, "N6–C7": 1.47, "C11–N15": 1.46, "N15–C16": 1.46, "Mo1–N24": 2.09, "C20–N24": 1.47, "N24–C25": 1.47, "Mo1–N33": 1.96, "C29–N33": 1.46, "N33–C34": 1.45}, "bader_charge_e": -0.46, "bader_charges_e": {"Mo1": 1.39, "C2": 0.3, "N6": -1.06, "C7": 0.28, "C11": 0.31, "N15": -1.04, "C16": 0.31, "C20": 0.31, "N24": -1.07, "C25": 0.28, "C29": 0.34, "N33": -1.04, "C34": 0.34}, "work_function_eV": {"the_layer_alone": 4.58, "with_it": 3.41}, "moment_of_the_cell_μB": 1.49, "wavenumbers_cm-1": "51i 45 61 68 78 85 98 115 124 137 140 165 168 178 185 203 210 210 218 225 232 249 253 261 271 284 291 322 340 345 355 377 395 404 410 460 496 520 542 875 879 883 922 995 1001 1011 1021 1046 1048 1052 1063 1082 1090 1094 1096 1101 1110 1113 1129 1169 1173 1180 1219 1368 1369 1372 1379 1388 1391 1392 1397 1402 1406 1408 1409 1413 1415 1422 1424 1426 1432 1434 1436 1440 1449 1458 1464 2807 2827 2829 2838 2869 2871 2877 2878 2881 2886 2904 2910 2915 2916 2932 2937 2939 2947 2956 2961 3023 3045 3050 3063", "structure_Å": "Mo1 0.00 0.00 4.60; C2 1.58 -2.67 5.20; H3 1.34 -2.53 6.28; H4 0.88 -3.38 4.76; H5 2.58 -3.12 5.13; N6 1.57 -1.38 4.49; C7 2.76 -0.64 4.95; H8 2.80 -0.62 6.05; H9 2.77 0.39 4.57; H10 3.69 -1.13 4.58; C11 0.74 3.80 4.96; H12 0.56 4.87 4.71; H13 1.75 3.55 4.59; H14 0.75 3.74 6.06; N15 -0.27 2.93 4.36; C16 -1.52 3.14 5.09; H17 -1.43 2.81 6.14; H18 -2.35 2.58 4.62; H19 -1.82 4.21 5.10; C20 -1.65 -2.68 5.12; H21 -0.96 -3.38 4.64; H22 -1.43 -2.65 6.20; H23 -2.66 -3.10 4.99; N24 -1.59 -1.35 4.50; C25 -2.77 -0.61 4.97; H26 -2.77 0.43 4.62; H27 -2.83 -0.61 6.08; H28 -3.71 -1.07 4.59; C29 -0.45 -0.16 7.58; H30 0.27 -0.65 8.27; H31 -1.02 0.58 8.18; H32 -1.15 -0.92 7.22; N33 0.24 0.49 6.48; C34 1.25 1.40 7.00; H35 1.93 0.87 7.69; H36 1.85 1.84 6.20; H37 0.78 2.22 7.58; Zn(l) 0.66 0.93 2.21; Zn(l) 1.50 -1.65 2.33; Zn(l) -1.42 -1.57 2.32; Zn(l) -0.39 3.40 2.36"}}, "notes": ["Mo(N(CH3)2)4* is bound differently on the clean face (Mo to 4 Mo; N to 1 Mo (×3)), so the two faces' values are of unlike states.", "Mo(N(CH3)2)4* is taken as it lands from the gas, with no full bond from its Mo to the slab. A form with one may be much lower, and may be the one in which it lands on another face.", "Where a top lies below the reactants or the products, the barrier is only the rise to the higher of those."], "doubts": ["Some of these results are doubtful; see the notes after them."], "notes_on_the_results": {"doubts": ["In rev-vdW-DF2 1 of 4 starts of Mo(N(CH3)2)4* on the clean face didn't stay as they were. The lowest of those became Mo(N(CH3)2)3* + N(CH3)2*, 0.15 eV above the given state, which may be short-lived."]}, "run_times": ["a search for a fragment's layers with the learned potential PET-MAD (137 atoms): 2,254 s on 16 vCPUs (AMD EPYC).", "anneals by molecular dynamics, and relaxations with a learned potential, and not DFT (125 atoms): 164 s on one shared H100.", "relaxations with a learned potential, and not DFT (125 atoms): 1 s on one shared H100.", "rev-vdW-DF2 relaxation of a slab in our DFT code (125 atoms): 340 s on 16 vCPUs (Intel Xeon).", "rev-vdW-DF2 single point on a slab in our DFT code, with a search for lower electronic states, 2 runs (125 atoms): 141 to 815 s each on 16 vCPUs (AMD EPYC, Intel Xeon).", "a search for a fragment's poses with the learned potential PET-MAD (162 atoms): 1,086 s on 16 vCPUs (AMD EPYC).", "a search for a step's saddles with the learned potential PET-MAD (162 atoms): 5,360 s on 16 vCPUs (Intel Xeon).", "a run of our DFT code that needed more memory, 2 runs (125 to 162 atoms): 448 to 8,166 s each on 16 vCPUs (AMD EPYC, Intel Xeon).", "rev-vdW-DF2 search for a saddle and its ends in our DFT code, with the learned potential PET-MAD choosing the steps (162 atoms): 4,481 s on 32 vCPUs (AMD EPYC).", "rev-vdW-DF2 single point on a slab in our DFT code, with a search for lower electronic states, 2 runs (125 to 162 atoms): 449 to 629 s each on 32 vCPUs (AMD EPYC, Intel Xeon).", "r²SCAN+rVV10 single point on a slab in our DFT code, with a search for lower electronic states (125 atoms): 1,490 s on 16 vCPUs (AMD EPYC).", "optB88-vdW single point on a slab in our DFT code, with a search for lower electronic states (125 atoms): 307 s on 16 vCPUs (Intel Xeon).", "RPBE single point on a slab in our DFT code, with a search for lower electronic states (125 atoms): 145 s on 16 vCPUs (AMD EPYC).", "r²SCAN+rVV10 single point on a slab in our DFT code, with a search for lower electronic states (162 atoms): 479 s on 32 vCPUs (AMD EPYC).", "optB88-vdW single point on a slab in our DFT code, with a search for lower electronic states (162 atoms): 570 s on 32 vCPUs (Intel Xeon).", "RPBE single point on a slab in our DFT code, with a search for lower electronic states (162 atoms): 316 s on 32 vCPUs (AMD EPYC).", "rev-vdW-DF2 force constants of an adsorbate by finite differences in our DFT code, 7 runs (162 atoms): 3,550 to 5,947 s each on 16 vCPUs (AMD EPYC, Intel Xeon)."]}